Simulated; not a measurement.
{"formula": "Li2RuF6", "space_group": "P4_2/mnm", "property": "phonon spectrum", "method": {"name": "harmonic phonons by finite displacements in r²SCAN", "program": "The DFT code for the forces and phonopy 4.13 for the interpolation, with our own scripts for the force constants and sums", "known_error": "In our tests of r²SCAN on magnetic insulators, mostly with a U, the highest optical frequency at Γ, without any longitudinal shift, was typically 1% from the measured one and at worst 35% (17 crystals), and the entropy, which lacks the spins' part, up to 22% too low (4)."}, "notes": ["The force constants are from frozen waves at 6 distinct wavevectors, on a superlattice that is at least 9 Å across.", "Its magnetic state has less symmetry than its space group, as has any distortion that comes with it, which can split modes, and where it makes two kinds of one named point, the softer is listed.", "The LO–TO splitting is from Born charges and ε∞ found by perturbation theory with PBEsol+U, on the crystal as relaxed in PBEsol+U, with a U of 3.5 eV on Ru, so the longitudinal modes and the highest frequency are less sure than the rest.", "The optical frequencies at Γ are without the shift of the longitudinal modes.", "On a superlattice under 10 Å across the displacements may be off by 5% or more, since it has few of the long waves on which they rest.", "The sums over the modes are given whether or not the crystal survives to each temperature, and leave out anharmonicity, thermal expansion and the spins' part.", "An instability between the calculated wavevectors could be missed, as could a weak one to a uniform strain.", "The Debye temperature is that of a Debye spectrum with the same mean frequency, and can lie far from the usual one, which rests on the sound waves.", "The dispersion's lines are in the reciprocal axes of the conventional cell, and run from Γ up to the wave that doubles the primitive cell. A point with * is interpolated, which is least sure for the lowest branches, and can make a real mode imaginary. At ζ = 0 the longitudinal modes have their shift for that direction. On a superlattice under 10 Å across, a low mode with * can be off by half or more, as one was in our test of HfVGe. The moments make some equivalent directions unlike. Each line is only one of those, and its indices don't say which.", "The remaining notes are on the crystal's structure and ground state.", "r²SCAN can choose the wrong magnetic order, or give one to a crystal that really has none."], "caution": "The crystal's structure or ground state is in some doubt; see the notes after the results.", "structure": {"cell": {"a": 4.601, "c": 9.136}, "sites": [["Li", "4e", 0, 0, 0.3317], ["Ru", "2a", 0, 0, 0], ["F", "4f", 0.2907, 0.2907, 0], ["F", "8j", 0.3039, 0.3039, 0.3392]], "relaxed_in": "r²SCAN", "starting_structure": "a calculated one from the Materials Project"}, "values": {"has_imaginary_modes": false, "highest_frequency_cm-1": 664, "optical_frequencies_at_gamma_cm-1": [61, 87, 88, 112, 121, 143, 143, 178, 178, 195, 228, 228, 232, 233, 233, 236, 245, 245, 252, 255, 261, 261, 277, 277, 277, 282, 288, 299, 299, 344, 344, 347, 347, 355, 357, 357, 369, 382, 458, 533, 533, 538, 543, 552, 552, 565, 578, 578, 612, 614, 644], "highest_longitudinal_frequency_at_gamma_cm-1": 662, "frequencies_at_zone_boundary_cm-1": {"Z": [51, 52, 54, 54, 86, 86, 87, 87, 165, 165, 170, 170, 211, 212, 224, 224, 238, 238, 243, 243, 247, 247, 248, 248, 266, 266, 285, 285, 292, 292, 293, 293, 350, 350, 354, 354, 355, 356, 363, 363, 453, 453, 532, 532, 551, 551, 558, 558, 572, 572, 613, 613, 651, 651], "X": [88, 88, 96, 96, 121, 121, 122, 122, 129, 129, 175, 175, 202, 202, 212, 212, 225, 225, 248, 248, 259, 259, 271, 271, 277, 277, 280, 280, 285, 285, 292, 292, 310, 310, 350, 350, 366, 366, 391, 391, 422, 422, 523, 523, 532, 532, 564, 564, 587, 587, 613, 613, 653, 653], "M": [89, 89, 109, 109, 114, 114, 116, 116, 153, 153, 163, 163, 189, 189, 190, 190, 202, 202, 224, 224, 244, 244, 260, 260, 283, 283, 284, 284, 298, 298, 316, 316, 348, 348, 367, 367, 368, 368, 369, 369, 402, 402, 536, 536, 552, 552, 565, 565, 570, 570, 600, 600, 617, 617], "R": [90, 91, 94, 95, 112, 112, 130, 130, 132, 132, 186, 186, 200, 200, 209, 209, 224, 224, 246, 246, 257, 257, 260, 260, 273, 273, 275, 276, 294, 294, 302, 303, 306, 306, 351, 351, 376, 376, 390, 390, 420, 421, 523, 523, 545, 545, 545, 545, 588, 588, 612, 613, 653, 653], "A": [98, 98, 99, 99, 115, 115, 122, 122, 153, 153, 162, 162, 190, 190, 190, 191, 202, 202, 233, 233, 242, 242, 253, 253, 271, 271, 280, 280, 303, 303, 315, 315, 353, 353, 366, 367, 373, 373, 373, 373, 396, 396, 534, 534, 550, 550, 572, 572, 578, 578, 589, 589, 617, 617]}, "dispersion_cm-1": {"(ζ, 0, 0)": {"ζ = 0": [0, 0, 0, 60, 87, 88, 112, 121, 143, 143, 178, 179, 195, 228, 228, 232, 233, 236, 238, 245, 252, 255, 255, 261, 277, 277, 277, 279, 282, 288, 299, 310, 344, 344, 347, 347, 355, 357, 369, 382, 411, 458, 533, 533, 538, 543, 552, 565, 575, 578, 612, 614, 644, 662], "ζ = 1/4*": [53, 57, 75, 90, 99, 105, 108, 118, 141, 150, 167, 175, 205, 211, 217, 228, 232, 234, 237, 245, 254, 258, 261, 265, 275, 277, 278, 280, 284, 289, 304, 311, 313, 314, 350, 353, 365, 368, 376, 385, 421, 441, 526, 531, 533, 533, 555, 558, 572, 610, 614, 625, 627, 661], "ζ = 1/2": [88, 88, 96, 96, 121, 121, 122, 122, 129, 129, 175, 175, 202, 202, 212, 212, 225, 225, 248, 248, 259, 259, 271, 271, 277, 277, 280, 280, 285, 285, 292, 292, 310, 310, 350, 350, 366, 366, 391, 391, 422, 422, 523, 523, 532, 532, 564, 564, 587, 587, 613, 613, 653, 653]}, "(ζ, ζ, 0)": {"ζ = 0": [0, 0, 0, 60, 87, 88, 112, 121, 143, 143, 178, 179, 195, 228, 228, 232, 233, 236, 238, 245, 252, 255, 255, 261, 277, 277, 277, 279, 282, 288, 299, 310, 344, 344, 347, 347, 355, 357, 369, 382, 411, 458, 533, 533, 538, 543, 552, 565, 575, 578, 612, 614, 644, 662], "ζ = 1/4*": [62, 72, 100, 102, 105, 110, 113, 125, 139, 140, 156, 184, 202, 204, 211, 212, 218, 230, 232, 243, 244, 253, 259, 270, 277, 279, 282, 285, 287, 292, 297, 310, 314, 348, 352, 354, 363, 366, 370, 393, 406, 432, 527, 532, 533, 537, 560, 560, 590, 597, 603, 609, 623, 660], "ζ = 1/2": [89, 89, 109, 109, 114, 114, 116, 116, 153, 153, 163, 163, 189, 189, 190, 190, 202, 202, 224, 224, 244, 244, 260, 260, 283, 283, 284, 284, 298, 298, 316, 316, 348, 348, 367, 367, 368, 368, 369, 369, 402, 402, 536, 536, 552, 552, 565, 565, 570, 570, 600, 600, 617, 617]}, "(0, 0, ζ)": {"ζ = 0": [0, 0, 0, 60, 87, 87, 112, 121, 143, 143, 178, 179, 195, 228, 228, 232, 233, 233, 236, 245, 245, 252, 255, 261, 261, 277, 277, 277, 282, 288, 299, 299, 344, 347, 347, 355, 357, 357, 362, 382, 442, 458, 533, 533, 538, 552, 552, 565, 578, 578, 612, 614, 644, 649], "ζ = 1/4*": [26, 27, 46, 69, 76, 76, 104, 112, 152, 153, 176, 176, 200, 223, 226, 226, 235, 235, 242, 245, 245, 251, 253, 253, 257, 277, 281, 285, 285, 288, 297, 298, 348, 348, 349, 356, 356, 356, 359, 375, 446, 457, 532, 532, 542, 555, 555, 560, 575, 575, 613, 614, 647, 650], "ζ = 1/2": [51, 52, 54, 54, 86, 86, 87, 87, 165, 165, 170, 170, 211, 212, 224, 224, 238, 238, 243, 243, 247, 247, 248, 248, 266, 266, 285, 285, 292, 292, 293, 293, 350, 350, 354, 354, 355, 356, 363, 363, 453, 453, 532, 532, 551, 551, 558, 558, 572, 572, 613, 613, 651, 651]}}, "density_of_states": {"bin_width_cm-1": 40, "percent_of_modes": [0, 2, 10, 6, 6, 11, 15, 11, 6, 8, 3, 0, 0, 9, 6, 5, 2]}, "mean_frequency_cm-1": 317, "mean_frequency_by_element_cm-1": {"Li": 336, "Ru": 273, "F": 318}, "debye_temperature_of_the_mean_frequency_K": 608, "widest_gap_cm-1": 60, "branch_groups": [{"branches": 42, "range_cm-1": [0, 458], "kinetic_energy_percent": {"F": 62, "Li": 28, "Ru": 10}}, {"branches": 12, "range_cm-1": [518, 664], "kinetic_energy_percent": {"F": 82, "Ru": 14}}], "zero_point_energy_meV_per_atom": 59.0, "vibrational_free_energy_meV_per_atom": {"50 K": 59, "100 K": 57, "200 K": 48, "298 K": 30, "600 K": -62, "1000 K": -240}, "vibrational_entropy_J_per_K_mol_atoms": {"50 K": 1.2, "100 K": 4.9, "200 K": 13.6, "298 K": 20.9, "600 K": 36.4, "1000 K": 48.7}, "isochoric_heat_capacity_J_per_K_mol_atoms": {"50 K": 2.8, "100 K": 8.5, "200 K": 16.4, "298 K": 20.1, "600 K": 23.5, "1000 K": 24.4}, "isochoric_specific_heat_at_298_K_J_per_g_K": 0.791, "mean_on_site_force_constant_N_per_m": {"Li": 49, "Ru": 721, "F": 147}, "rms_displacement_along_one_axis_at_298_K_Å": {"Li": 0.124, "Ru": 0.076, "F": 0.109}, "rms_displacement_along_one_axis_at_0_K_Å": {"Li": 0.089, "Ru": 0.034, "F": 0.063}, "rms_displacement_by_axis_at_298_K_Å": {"Li": {"c": 0.114, "perpendicular to c": 0.129}, "Ru": {"c": 0.075, "perpendicular to c": 0.077}, "F": {"c": 0.101, "perpendicular to c": 0.113}}}, "ground_state": {"method": "r²SCAN", "program": "dft", "energy_above_hull_meV_per_atom": 0, "magnetic_order": "antiferromagnetic"}, "notes_on_the_results": {"notes": ["The zone's boundary is listed only where a wave doubles the cell. The softest mode there has 50% of its kinetic energy on F and 44% on Ru, and moves the atoms mostly perpendicular to c.", "The forces are those of its calculated antiferromagnetic order at 0 K.", "The remaining notes are on the crystal's structure and ground state.", "Without a U, the gap in r²SCAN of a compound with moments on an open d shell can be several times too narrow.", "The ground state leaves out spin–orbit coupling, which is strong on Ru, and can change or remove the moments, and with them the order and any gap."]}, "run_times": {"this_property": ["r²SCAN single point, 79 runs (spin-polarised): from 35 s (36 atoms, 192 k-points) to 3.7 min (72 atoms, 96 k-points) on 16 vCPUs (AMD EPYC), summing to 3.2 h.", "PBEsol+U single point, 2 runs (36 atoms, 36 k-points, spin-polarised): 18 s each on 4 vCPUs (AMD EPYC).", "PBEsol+U single point (36 atoms, 96 k-points, spin-polarised): 15 s on 16 vCPUs (AMD EPYC).", "PBEsol+U search for the lowest filling of the orbitals (36 atoms, 8 k-points, spin-polarised, light settings): 65 s on 4 vCPUs (AMD EPYC).", "PBEsol+U relaxation (36 atoms, 36 k-points, spin-polarised, 6 steps): 17 s on 16 vCPUs (AMD EPYC).", "PBEsol+U single point with band energies, 2 runs (36 atoms, 96 k-points, spin-polarised): 15 s (bands at 16 k-points) and 30 s (bands at 67 k-points) on 16 vCPUs (AMD EPYC).", "PBEsol+U DFPT permittivity and Born charges with their ground state (36 atoms, 36 k-points, further k-points of its own for the field's response, spin-polarised): 74 s on 16 vCPUs (AMD EPYC).", "phonopy, phonon spectrum and thermal properties from given force constants (18 atoms): 3 s on 4 vCPUs (AMD EPYC).", "phonopy, phonon density of states from given force constants (18 atoms): 2 s on 4 vCPUs (AMD EPYC).", "phonopy, phonon dispersion from given force constants (18 atoms): 2 s on 4 vCPUs (AMD EPYC).", "Together these used 51 vCPU-hours."]}}